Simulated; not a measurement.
{"formula": "Cu2AsO5", "space_group": "Cmcm", "property": "orbital make-up of the electronic states", "method": {"name": "r²SCAN, with Löwdin's projections of the states", "program": "our DFT code", "known_error": "In our tests on 61 crystals, our DFT code and VASP agreed within 0.05 eV on a centre and 1 point on a share nine times in ten, but another choice of orbitals often changes a share by 10 to 60% of itself, and typically moves a centre by 0.1 eV, or by 0.3 for an early metal's d and 0.7 for a metal's p."}, "notes": ["Our DFT code projects the states on free atoms' orbitals, made orthogonal by Löwdin's method, and our own script averages over energy, so counts and shares are approximate.", "A shell's centre is the mean energy of the middle 80% of its filled states, over all its element's atoms, and its marks are the means around their 10% and 90% points. Its count includes its share of the bonds, so a formally empty shell has one too.", "What a shell has below the lowest energy that is counted, as in the 2s bands of N, O and F, is left out, so its count can be short.", "Energies are from the valence-band top, and states are counted down to −12 eV, or −17 for As 4s. A shell may have gaps between its marks, so its centre is a mean and needn't be a level. Weight in a distant band can pull a mark far out, and the centre too.", "The shares of the highest filled and the lowest empty state are means over any states that are degenerate with them. Those within 0.3 eV can differ, since a flatter band nearby can outweigh that state.", "The rest of the states lies in shells that aren't named, such as most elements' outer s, or in no orbital, as between the atoms. Most metals' empty p shells aren't projected on, so their neighbours' counts and shares take in part of that weight.", "The remaining notes are on the crystal's structure and ground state.", "r²SCAN can choose the wrong magnetic order, or give one to a crystal that really has none."], "caution": "The crystal's structure or ground state is in some doubt; see the notes after the results.", "values": {"filled_shells": {"Cu 3d": {"electrons_per_atom": 9.1, "centre_eV": -2.79, "lower_mark_eV": -5.2, "upper_mark_eV": -0.9}, "As 4s": {"electrons_per_atom": 0.7, "centre_eV": -10.0, "lower_mark_eV": -11.0, "upper_mark_eV": -5.6}, "As 4p": {"electrons_per_atom": 1.2, "centre_eV": -6.13, "lower_mark_eV": -8.3, "upper_mark_eV": -2.8}, "O 2p": {"electrons_per_atom": 5.0, "centre_eV": -3.71, "lower_mark_eV": -7.1, "upper_mark_eV": -1.0}}, "shares_within_0.3_eV_of_the_valence_band_top_percent": {"Cu 3d": 51, "O 2p": 44, "the rest": 4}, "shares_within_0.3_eV_of_the_conduction_band_bottom_percent": {"O 2p": 49, "Cu 3d": 47, "the rest": 3}, "shares_of_the_highest_filled_state_percent": {"Cu 3d": 48, "O 2p": 47, "the rest": 4}, "shares_of_the_lowest_empty_state_percent": {"Cu 3d": 52, "O 2p": 43, "As 4p": 1, "the rest": 4}}, "structure": {"cell": {"a": 3.804, "b": 9.699, "c": 9.286}, "sites": [["Cu", "8f", 0, 0.1436, 0.077], ["As", "4c", 0, 0.8116, 0.25], ["O", "4c", 0, 0.2643, 0.25], ["O", "8f", 0, 0.064, 0.6146], ["O", "8f", 0, 0.3192, 0.6018]], "relaxed_in": "r²SCAN", "starting_structure": "a calculated one from the Alexandria database"}, "ground_state": {"method": "r²SCAN", "program": "our DFT code", "energy_above_hull_meV_per_atom": 113, "magnetic_order": "antiferromagnetic"}, "notes_on_the_results": {"notes": ["The remaining notes are on the crystal's structure and ground state.", "Another structure of this formula, one from the Materials Project in space group P2_1/c, lies 75 meV per atom below the crystal.", "Without a U, the gap in r²SCAN of a compound with moments on an open d shell can be several times too narrow."]}, "run_times": {"this_property": ["Our DFT code, r²SCAN single point with density of states (32 atoms, 96 k-points, 528-point k-mesh for the density of states, spin-polarised): 3.0 min on 16 vCPUs (Intel Xeon)."]}}